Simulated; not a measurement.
{"formula": "Mn3B2", "space_group": "P4/mbm", "property": "phonon-limited electrical resistivity", "method": {"name": "Harmonic phonons and their coupling to each spin's electrons by linear response in PBEsol, without spin–orbit coupling, and then the Boltzmann equation with the spins held in the ground state's order, whose result our own script scales to the converged plasma energies", "program": "dft", "known_error": "It leaves out magnons and disorder of the spins, and in our tests it gave 0.24 to 0.79 times the measured resistivities of seven magnets that are ordered at 300 K, and Fe's current a polarisation of 21%, against 77% measured in a film (arXiv:2412.20531)."}, "notes": ["The mesh of phonons stands for a supercell 12 Å wide.", "The resistivity that is given without an axis is the inverse of the conductivity's mean over directions, any mean free path is a mean too, and each plasma energy a root mean square.", "Magnons and disorder of the spins are left out. They add to the resistivity and mix the two spins' currents, the more so the nearer the ordering temperature is, which isn't calculated here.", "A magnet's phonons are interpolated plainly, with no correction from the mesh for the Fermi surface, which can put λ a fifth or more off.", "These numbers are for spins that are held in order, which can itself make directions differ. If the real crystal orders only below 300 K, or not at all, then at 300 K its current isn't polarised, and any disordered moments may scatter more than the phonons do.", "It's in PBEsol since we don't run r²SCAN's linear response on magnets.", "The remaining notes are on the crystal's structure and ground state.", "r²SCAN can give a metal moments that are too large, or that the real one lacks, and can choose the wrong order."], "caution": "Some of these results are doubtful; see the notes after them.", "values": {"resistivity_300K_microohm_cm": 44, "resistivity_by_axis_300K_microohm_cm": {"a": 36, "c": 85}, "current_weighted_mean_free_path_300K_nm": 3.2, "currents_spin_polarisation_towards_the_majority_percent": -55, "largest_size_of_that_polarisation_along_any_direction_percent": 64, "carriers_by_spin": {"majority": {"plasma_energy_eV": 2.0, "states_at_fermi_level_per_eV_per_atom": 0.65, "electron_phonon_coupling_lambda": 0.78, "transport_electron_phonon_coupling": 0.78}, "minority": {"plasma_energy_eV": 2.9, "states_at_fermi_level_per_eV_per_atom": 0.24, "electron_phonon_coupling_lambda": 0.47, "transport_electron_phonon_coupling": 0.47}}}, "structure": {"cell": {"a": 5.468, "c": 2.959}, "sites": [["Mn", "2a", 0, 0, 0], ["Mn", "4h", 0.1726, 0.6726, 0.5], ["B", "4g", 0.3824, 0.8824, 0]], "relaxed_in": "r²SCAN", "starting_structure": "a calculated one from the Open Quantum Materials Database"}, "ground_state": {"method": "r²SCAN", "program": "dft", "energy_above_hull_meV_per_atom": 78, "magnetic_order": "ferromagnetic"}, "notes_on_the_results": {"notes": ["The values aren't for the structure given, but for the one to which it relaxes again in PBEsol, where its volume is 4.4% smaller. The moments within its atoms' spheres are 38% below the ground state's, and its net moment is 3.71 μB per formula unit, against the ground state's 5.61.", "The current is shared between the spins by Ziman's formula, as if only phonons scattered, and no collision flipped a spin. Its polarisation is then −55% in the mean over directions, and runs from −64% to −54% with the direction.", "Any mean free path isn't scaled to the converged plasma energies, and its convergence wasn't checked. With an eighth of the points on the mesh for the Fermi surface, the resistivity differs by up to 2%. For a spin that carries much of the current, the density of states on the mesh for the Fermi surface is 5% above the converged one, so λ is probably about as much too high. The phonons' own mesh wasn't refined."]}, "run_times": {"this_property": ["PBEsol single point, 2 runs (10 atoms, spin-polarised): 5 s (90 k-points) and 15 s (1,078 k-points) on 4 vCPUs (Intel Xeon).", "PBEsol relaxation (10 atoms, 400 k-points, spin-polarised, 6 steps): 15 s on 4 vCPUs (Intel Xeon).", "PBEsol DFPT electron–phonon coupling with its ground state and Boltzmann resistivity (10 atoms, 432 k-points, 16-point q-mesh, 5,488-point fine k- and q-mesh, spin-polarised): 32 min on 60 vCPUs (Intel Xeon).", "Together these used 32 vCPU-hours."]}}